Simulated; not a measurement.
{"formula": "C15H13NO7S", "space_group": "P-1", "property": "electric field gradients and quadrupole couplings", "method": {"name": "r²SCAN+rVV10", "program": "dft", "known_error": "In our tests on 74 crystals, 83 quadrupole couplings of various elements lay typically 10% from the measured ones, and within 25% four times in five, though small ones can be far off."}, "notes": ["The gradients are for atoms at rest. Vzz is the tensor's principal value of largest size. A coupling is the size of eQVzz/h, for the isotope's tabulated quadrupole moment Q (Stone, IAEA, INDC(NDS)-0833, 2021). A site's number counts its element's sites in the structure's order.", "Our tests had no ²H, and no ¹⁴N in a molecule. Where water or a CH₃, NH₃ or NH₄ group turns, a measured coupling is an average, and can be far smaller.", "The remaining notes are on the crystal's structure and ground state.", "In a crystal of molecules, the gap in r²SCAN+rVV10 was typically 35 to 45% narrower than by G₀W₀ in our tests."], "caution": "Some of these results are doubtful; see the notes after them.", "values": {"sites": {"C1": {"Vzz_1e21_V_per_m2": 3.29, "asymmetry": 0.28}, "C2": {"Vzz_1e21_V_per_m2": 3.27, "asymmetry": 0.25}, "C3": {"Vzz_1e21_V_per_m2": -2.2, "asymmetry": 0.68}, "C4": {"Vzz_1e21_V_per_m2": 2.62, "asymmetry": 0.18}, "C5": {"Vzz_1e21_V_per_m2": 2.95, "asymmetry": 0.09}, "C6": {"Vzz_1e21_V_per_m2": 3.7, "asymmetry": 0.14}, "C7": {"Vzz_1e21_V_per_m2": 5.21, "asymmetry": 0.26}, "C8": {"Vzz_1e21_V_per_m2": -3.21, "asymmetry": 0.86}, "C9": {"Vzz_1e21_V_per_m2": -2.7, "asymmetry": 0.39}, "C10": {"Vzz_1e21_V_per_m2": 2.47, "asymmetry": 0.25}, "C11": {"Vzz_1e21_V_per_m2": 5.31, "asymmetry": 0.02}, "C12": {"Vzz_1e21_V_per_m2": -2.54, "asymmetry": 0.95}, "C13": {"Vzz_1e21_V_per_m2": 3.02, "asymmetry": 0.2}, "C14": {"Vzz_1e21_V_per_m2": 0.82, "asymmetry": 0.37}, "C15": {"Vzz_1e21_V_per_m2": 3.2, "asymmetry": 0.42}, "H1": {"Vzz_1e21_V_per_m2": 2.9, "asymmetry": 0.05, "isotope": "2H", "quadrupole_coupling_size_MHz": 0.201, "highest_NQR_line_MHz": 0.153}, "H2": {"Vzz_1e21_V_per_m2": 2.9, "asymmetry": 0.07, "isotope": "2H", "quadrupole_coupling_size_MHz": 0.2, "highest_NQR_line_MHz": 0.153}, "H3": {"Vzz_1e21_V_per_m2": 2.88, "asymmetry": 0.07, "isotope": "2H", "quadrupole_coupling_size_MHz": 0.199, "highest_NQR_line_MHz": 0.152}, "H4": {"Vzz_1e21_V_per_m2": 2.46, "asymmetry": 0.05, "isotope": "2H", "quadrupole_coupling_size_MHz": 0.17, "highest_NQR_line_MHz": 0.13}, "H5": {"Vzz_1e21_V_per_m2": 2.84, "asymmetry": 0.07, "isotope": "2H", "quadrupole_coupling_size_MHz": 0.196, "highest_NQR_line_MHz": 0.151}, "H6": {"Vzz_1e21_V_per_m2": 2.72, "asymmetry": 0.1, "isotope": "2H", "quadrupole_coupling_size_MHz": 0.188, "highest_NQR_line_MHz": 0.146}, "H7": {"Vzz_1e21_V_per_m2": 2.74, "asymmetry": 0.04, "isotope": "2H", "quadrupole_coupling_size_MHz": 0.19, "highest_NQR_line_MHz": 0.144}, "H8": {"Vzz_1e21_V_per_m2": 2.77, "asymmetry": 0.07, "isotope": "2H", "quadrupole_coupling_size_MHz": 0.191, "highest_NQR_line_MHz": 0.147}, "H9": {"Vzz_1e21_V_per_m2": 2.8, "asymmetry": 0.03, "isotope": "2H", "quadrupole_coupling_size_MHz": 0.194, "highest_NQR_line_MHz": 0.147}, "H10": {"Vzz_1e21_V_per_m2": 2.86, "asymmetry": 0.05, "isotope": "2H", "quadrupole_coupling_size_MHz": 0.198, "highest_NQR_line_MHz": 0.151}, "H11": {"Vzz_1e21_V_per_m2": 2.79, "asymmetry": 0.06, "isotope": "2H", "quadrupole_coupling_size_MHz": 0.193, "highest_NQR_line_MHz": 0.147}, "H12": {"Vzz_1e21_V_per_m2": 2.65, "asymmetry": 0.1, "isotope": "2H", "quadrupole_coupling_size_MHz": 0.183, "highest_NQR_line_MHz": 0.142}, "H13": {"Vzz_1e21_V_per_m2": 2.76, "asymmetry": 0.04, "isotope": "2H", "quadrupole_coupling_size_MHz": 0.191, "highest_NQR_line_MHz": 0.145}, "O1": {"Vzz_1e21_V_per_m2": -17.7, "asymmetry": 0.98, "isotope": "17O", "quadrupole_coupling_size_MHz": 11.0, "highest_NQR_line_MHz": 2.9}, "O2": {"Vzz_1e21_V_per_m2": 18.4, "asymmetry": 0.87, "isotope": "17O", "quadrupole_coupling_size_MHz": 11.4, "highest_NQR_line_MHz": 3.08}, "O3": {"Vzz_1e21_V_per_m2": -22.4, "asymmetry": 0.68, "isotope": "17O", "quadrupole_coupling_size_MHz": 13.9, "highest_NQR_line_MHz": 3.87}, "O4": {"Vzz_1e21_V_per_m2": -18.8, "asymmetry": 0.38, "isotope": "17O", "quadrupole_coupling_size_MHz": 11.7, "highest_NQR_line_MHz": 3.4}, "O5": {"Vzz_1e21_V_per_m2": 11.1, "asymmetry": 0.16, "isotope": "17O", "quadrupole_coupling_size_MHz": 6.89, "highest_NQR_line_MHz": 2.06}, "O6": {"Vzz_1e21_V_per_m2": 11.7, "asymmetry": 0.16, "isotope": "17O", "quadrupole_coupling_size_MHz": 7.24, "highest_NQR_line_MHz": 2.16}, "O7": {"Vzz_1e21_V_per_m2": -22.7, "asymmetry": 0.58, "isotope": "17O", "quadrupole_coupling_size_MHz": 14.0, "highest_NQR_line_MHz": 3.98}, "N": {"Vzz_1e21_V_per_m2": -1.92, "asymmetry": 0.28, "Vzz_axis": "at 60° to its shortest bond (to O)", "isotope": "14N", "quadrupole_coupling_size_MHz": 0.948, "highest_NQR_line_MHz": 0.778}, "S": {"Vzz_1e21_V_per_m2": 9.11, "asymmetry": 0.23, "isotope": "33S", "quadrupole_coupling_size_MHz": 15.3, "highest_NQR_line_MHz": 7.71}}}, "structure": {"cell": {"a": 8.338, "b": 9.175, "c": 10.134, "alpha": 83.66, "beta": 83.68, "gamma": 69.27}, "sites": [["C", "2i", 0.0438, 0.1942, 0.0614], ["C", "2i", 0.0463, 0.6216, 0.7669], ["C", "2i", 0.0623, 0.7441, 0.8275], ["C", "2i", 0.0796, 0.4389, 0.1811], ["C", "2i", 0.17, 0.2557, 0.0119], ["C", "2i", 0.1909, 0.3777, 0.0714], ["C", "2i", 0.2082, 0.204, 0.6391], ["C", "2i", 0.2063, 0.9747, 0.5285], ["C", "2i", 0.2448, 0.8814, 0.4205], ["C", "2i", 0.2511, 0.1078, 0.524], ["C", "2i", 0.3303, 0.609, 0.3936], ["C", "2i", 0.3209, 0.9353, 0.3042], ["C", "2i", 0.3384, 0.1502, 0.4089], ["C", "2i", 0.331, 0.4401, 0.0205], ["C", "2i", 0.3729, 0.0647, 0.2992], ["H", "2i", 0.0274, 0.1011, 0.0138], ["H", "2i", 0.0902, 0.5372, 0.2252], ["H", "2i", 0.133, 0.5727, 0.6828], ["H", "2i", 0.1151, 0.1816, 0.7175], ["H", "2i", 0.2539, 0.2081, 0.926], ["H", "2i", 0.3231, 0.5173, 0.4696], ["H", "2i", 0.2994, 0.5602, 0.0458], ["H", "2i", 0.3014, 0.5851, 0.2979], ["H", "2i", 0.3568, 0.4354, 0.9129], ["H", "2i", 0.3759, 0.252, 0.4064], ["H", "2i", 0.4357, 0.0971, 0.2073], ["H", "2i", 0.4584, 0.6173, 0.3853], ["H", "2i", 0.4506, 0.3686, 0.0651], ["O", "2i", 0.1144, 0.9337, 0.6389], ["O", "2i", 0.2035, 0.7519, 0.4382], ["O", "2i", 0.2267, 0.8095, 0.1615], ["O", "2i", 0.2705, 0.3039, 0.6477], ["O", "2i", 0.246, 0.9198, 0.8491], ["O", "2i", 0.3669, 0.7019, 0.7021], ["O", "2i", 0.4481, 0.8776, 0.0946], ["N", "2i", 0.3352, 0.8668, 0.1783], ["S", "2i", 0.2203, 0.8196, 0.7609]], "relaxed_in": "r²SCAN+rVV10", "starting_structure": "a measured one from the Crystallography Open Database"}, "ground_state": {"method": "r²SCAN+rVV10", "program": "dft", "energy_above_hull_meV_per_atom": 371, "magnetic_order": "none"}, "notes_on_the_results": {"notes": ["By Löwdin's projections, N's p orbital along the axis of Vzz holds 1.12 electrons, and the two across it 1.06 each on average. These counts move charge from anions to cations, so they compare only between sites with like neighbours, and to about 0.03 electron. In our tests an imbalance of under 0.2 electron followed the gradient poorly.", "Where the asymmetry is near 1, Vzz's sign and axis say little.", "The remaining notes are on the crystal's structure and ground state.", "The crystal's relaxation moved far from the starting structure.", "Its volume ends 9% smaller than in the measured structure from which it began. The calculation leaves out thermal and zero-point expansion."]}, "run_times": {"this_property": ["r²SCAN+rVV10 single point with electric field gradients (74 atoms, 60 k-points): 31 s on 16 vCPUs (AMD EPYC).", "r²SCAN+rVV10 single point (74 atoms, 60 k-points): 48 s on 16 vCPUs (AMD EPYC).", "Together these used 21 vCPU-minutes."]}}